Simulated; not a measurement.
{"formula": "Y6TeO12", "space_group": "R-3", "property": "Raman spectrum", "method": {"name": "harmonic modes at Γ, from force constants, Born charges and Raman tensors by perturbation theory in r²SCAN, with Placzek's formula for a powder's areas at 532 nm and 300 K, off resonance", "program": "The DFT code, with our own scripts for the modes, their symmetries and their areas", "known_error": "In our tests on 40 insulators, half of 110 measured Raman lines were met within 1.4%, and nine in ten within 7%; the line of largest area was the one that is measured strongest in 8 of 10 crystals (whose spectra we took from memory), and no efficiency was set against a measured one."}, "notes": ["Strongest means of largest area. Widths aren't calculated, and a narrow line may stand taller.", "Only a few kinds of bond are examined in naming a mode's motion, so it may also stretch others.", "The values leave out spin–orbit coupling.", "The remaining notes are on the crystal's structure and ground state.", "The gap in r²SCAN is typically 20 to 30% too narrow, by our tests."], "values": {"lines_allowed_by_symmetry": 18, "strongest_line_cm-1": 702, "strongest_line_percent_of_area": 39, "strongest_line_efficiency_1e-9_per_cm_per_sr": 180, "total_efficiency_1e-9_per_cm_per_sr": 470, "lines": [{"frequency_cm-1": 119, "symmetry": "Eg", "area_percent_of_strongest": 6, "kinetic_energy_and_motion": "Y 90%"}, {"frequency_cm-1": 149, "symmetry": "Ag", "area_percent_of_strongest": "<1", "kinetic_energy_and_motion": "Y 87%"}, {"frequency_cm-1": 169, "symmetry": "Eg", "area_percent_of_strongest": 4, "kinetic_energy_and_motion": "Y 92%"}, {"frequency_cm-1": 172, "symmetry": "Ag", "area_percent_of_strongest": 1, "kinetic_energy_and_motion": "Y 91%"}, {"frequency_cm-1": 200, "symmetry": "Ag", "area_percent_of_strongest": 4, "kinetic_energy_and_motion": "Y 50%, O 50%"}, {"frequency_cm-1": 214, "symmetry": "Eg", "area_percent_of_strongest": 9, "kinetic_energy_and_motion": "O 83%, Y 17%; turns TeO₆ groups"}, {"frequency_cm-1": 256, "symmetry": "Ag", "area_percent_of_strongest": "<1", "kinetic_energy_and_motion": "Y 65%, O 35%"}, {"frequency_cm-1": 287, "symmetry": "Eg", "area_percent_of_strongest": 4, "kinetic_energy_and_motion": "Y 78%, O 22%"}, {"frequency_cm-1": 347, "symmetry": "Eg", "area_percent_of_strongest": 27, "kinetic_energy_and_motion": "O 93%; stretches Y–O"}, {"frequency_cm-1": 348, "symmetry": "Ag", "area_percent_of_strongest": 31, "kinetic_energy_and_motion": "O 99%; stretches Y–O"}, {"frequency_cm-1": 387, "symmetry": "Eg", "area_percent_of_strongest": 25, "kinetic_energy_and_motion": "O 90%; stretches Y–O"}, {"frequency_cm-1": 417, "symmetry": "Ag", "area_percent_of_strongest": 7, "kinetic_energy_and_motion": "O 99%; bends TeO₆ groups"}, {"frequency_cm-1": 431, "symmetry": "Eg", "area_percent_of_strongest": 10, "kinetic_energy_and_motion": "O 97%; bends TeO₆ groups"}, {"frequency_cm-1": 459, "symmetry": "Ag", "area_percent_of_strongest": 6, "kinetic_energy_and_motion": "O 97%; stretches Y–O"}, {"frequency_cm-1": 532, "symmetry": "Ag", "area_percent_of_strongest": 2, "kinetic_energy_and_motion": "O 98%; stretches Y–O"}, {"frequency_cm-1": 579, "symmetry": "Eg", "area_percent_of_strongest": 20, "kinetic_energy_and_motion": "O 100%; stretches Y–O"}, {"frequency_cm-1": 647, "symmetry": "Eg", "area_percent_of_strongest": 3, "kinetic_energy_and_motion": "O 98%; stretches Y–O"}, {"frequency_cm-1": 702, "symmetry": "Ag", "area_percent_of_strongest": 100, "kinetic_energy_and_motion": "O 100%; stretches Te–O symmetrically"}], "optical_modes_by_where_symmetry_allows_them": {"Raman": "9Ag + 9Eg", "infrared": "9Au + 9Eu"}, "mean_electronic_permittivity": 3.86}, "structure": {"cell": {"a": 9.784, "c": 9.333}, "sites": [["Y", "18f", 0.0415, 0.2532, 0.6441], ["Te", "3a", 0, 0, 0], ["O", "18f", 0.0318, 0.2241, 0.4011], ["O", "18f", 0.0408, 0.185, 0.8888]], "relaxed_in": "r²SCAN", "starting_structure": "a calculated one from the Materials Project"}, "ground_state": {"method": "r²SCAN", "program": "dft", "energy_above_hull_meV_per_atom": 0, "magnetic_order": "none"}, "notes_on_the_results": {"notes": ["In the vibration at 702 cm⁻¹, with the largest move of an atom taken as 0.1 Å, the first-order changes of length include +0.10 Å for Te–O (1.95 Å long) and −0.09 to 0.00 Å for Y–O (2.19 to 2.44 Å long, and changing most at 2.38).", "For the three strongest lines, the sites with at least 15% of the kinetic energy are: O2 (99%) in the Ag line at 702 cm⁻¹; O1 (88%) in the Ag line at 348 cm⁻¹; O1 (82%) in the Eg line at 347 cm⁻¹. An element's sites are numbered in the structure's order.", "A separate calculation of its harmonic spectrum, by frozen waves, found no imaginary mode at its own wavevectors."]}, "run_times": {"this_property": ["r²SCAN DFPT Γ-point phonons, permittivity and Born charges with their ground state (19 atoms, 54 k-points, further k-points of its own for the field's response): 41 s on 16 vCPUs (AMD EPYC).", "r²SCAN DFPT Raman tensors and χ⁽²⁾ with their ground state (19 atoms, 3×3×3 k-mesh, further k-points of its own for the field's response): 43 s on 16 vCPUs (AMD EPYC).", "Together these used 22 vCPU-minutes."]}}